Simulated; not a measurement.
{"formula": "Hf2Cu4ZnAl", "space_group": "P-3m1", "property": "plasma frequency and Fermi velocity", "method": {"name": "r²SCAN", "program": "The DFT code and BoltzTraP2 26.3.1", "known_error": "In our tests on 28 metals, its plasma frequencies missed the measured ones by 13% in the median and were mostly too high, most of all in the magnets Fe and FeSn, at 1.7 and 2.6 times the measured."}, "notes": ["BoltzTraP2 interpolated the bands from 202 irreducible k-points. The sums over the Fermi surface are at 300 K, without spin–orbit coupling. The plasma frequency is Drude's, unscreened. All electrons are taken to have one mean free path λ, which isn't calculated. Correlations that make electrons heavier are left out."], "values": {"plasma_frequency_eV": 3.57, "rms_fermi_velocity_1e5_m_per_s": 4.51, "resistivity_times_mean_free_path_1e-16_ohm_m2": 19.1, "lowest_plasma_frequency_eV": 2.46, "highest_plasma_frequency_eV": 4.01, "resistivity_times_mean_free_path_along_best_axis_1e-16_ohm_m2": 16.0, "resistivity_times_mean_free_path_along_worst_axis_1e-16_ohm_m2": 31.4}, "structure": {"cell": {"a": 4.174, "c": 7.88}, "sites": [["Hf", "2d", "1/3", "2/3", 0.2472], ["Cu", "2d", "1/3", "2/3", 0.5899], ["Cu", "2d", "1/3", "2/3", 0.9133], ["Zn", "1a", 0, 0, 0], ["Al", "1b", 0, 0, 0.5]], "relaxed_in": "r²SCAN", "starting_structure": "a calculated one from the Open Quantum Materials Database"}, "ground_state": {"method": "r²SCAN", "program": "dft", "energy_above_hull_meV_per_atom": 14, "magnetic_order": "none"}, "notes_on_the_results": {"notes": ["The plasma frequency is 4.01 eV in the ab plane and 2.46 along c, with a root mean square of 3.57. On their own k-mesh, these sums have 0.36 states per eV and atom at the Fermi level.", "The resistivity times λ is 16.0 × 10⁻¹⁶ Ω m² in the ab plane and 31.4 along c, with a harmonic mean of 19.1."]}, "run_times": {"this_property": ["r²SCAN single point with band energies (8 atoms, 450 k-points, bands at 84 k-points): 17 s on 4 vCPUs (AMD EPYC).", "r²SCAN single point with band energies, 2 runs (8 atoms, 450 k-points): 11 s (bands at 202 k-points) and 21 s (bands at 320 k-points) on 16 vCPUs (AMD EPYC).", "BoltzTraP2, band interpolation and Boltzmann transport, 2 runs (8 atoms, 6 bands): 5 s (84 irreducible k-points) and 5 s (202 irreducible k-points) on 4 vCPUs (AMD EPYC).", "Together these used 10 vCPU-minutes."]}}